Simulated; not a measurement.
{"formula": "NaScGe2Cl8", "space_group": "P-1", "property": "effective masses", "method": {"name": "r²SCAN+rVV10 without spin–orbit coupling or phonons, as the bare bands' conductivity masses, averaged over each edge's carriers at 300 K", "program": "The DFT code and BoltzTraP2 26.3.1", "known_error": "In our tests against HSE06 with spin–orbit coupling, r²SCAN's mean masses were 8% off for the electrons of 12 semiconductors and 13% off for the holes of nine, which were mostly too light."}, "notes": ["A carrier's mass is the harmonic mean over directions.", "The distance to the next band is the least at one k-point, among the states within 0.1 eV of the edge.", "Coordinates of k are in the reciprocal axes of the conventional cell.", "The remaining notes are on the crystal's structure and ground state.", "The gap of a halide in r²SCAN+rVV10 is typically 25 to 35% too narrow, by our tests."], "values": {"electron_mass_mₑ": 1.5, "electron_masses_by_direction_mₑ": {"at 2° from [110]": 0.85, "at 15° from [1−10]": 1.5, "at 14° from the normal to the ab plane": 9.4}, "electron_mass_within_layers_mₑ": 2.0, "electron_density_of_states_mass_mₑ": 2.9, "effective_density_of_conduction_states_at_300_K_per_cm3": 1.3e+20, "conduction_bottom_at": "zone-boundary point k = (−0.5, 0.5, 0.5)", "distance_to_the_next_conduction_band_eV": 0.12, "hole_mass_mₑ": 1.5, "hole_masses_by_direction_mₑ": {"at 21° from [110]": 0.9, "at 21° from a": 1.5, "at 8° from the normal to the ab plane": 3.9}, "hole_mass_within_layers_mₑ": 2.0, "hole_density_of_states_mass_mₑ": 2.2, "effective_density_of_valence_states_at_300_K_per_cm3": 8.4e+19, "valence_top_at": "zone-boundary point k = (0, 0.5, 0)", "distance_to_the_next_valence_band_eV": 0.08}, "structure": {"cell": {"a": 5.895, "b": 6.716, "c": 7.819, "alpha": 92.37, "beta": 93.9, "gamma": 92.91}, "sites": [["Na", "1a", 0, 0, 0], ["Sc", "1b", 0, 0, 0.5], ["Ge", "2i", 0.4789, 0.5671, 0.2539], ["Cl", "2i", 0.2156, 0.1756, 0.2912], ["Cl", "2i", 0.2113, 0.6894, 0.4563], ["Cl", "2i", 0.2866, 0.1084, 0.7467], ["Cl", "2i", 0.2601, 0.6506, 0.0166]], "relaxed_in": "r²SCAN+rVV10", "starting_structure": "a calculated one from the Alexandria database"}, "ground_state": {"method": "r²SCAN+rVV10", "program": "dft", "energy_above_hull_meV_per_atom": 41, "magnetic_order": "none"}, "run_times": {"this_property": ["r²SCAN+rVV10 single point with band energies, 5 runs (12 atoms, 32 k-points): from 7 s (bands at 85 k-points) to 25 s (bands at 320 k-points) on 16 vCPUs, summing to 80 s.", "BoltzTraP2, band interpolation and Boltzmann transport (12 atoms, 5 bands, 604 irreducible k-points): 6 s on 4 vCPUs (Intel Xeon).", "Together these used 22 vCPU-minutes."]}}